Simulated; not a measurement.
{"formula": "Bi2Ga4O9", "space_group": "Pbam", "property": "the elastic constants, and the bulk, shear and Young's moduli", "method": {"name": "small strains, starting from the crystal as relaxed in PBE", "program": "our DFT code", "run_in": "PBE", "as_run": ["Our DFT code strained the relaxed crystal, in PBE."], "in_general": "The cell is strained slightly along each independent direction, its atoms are relaxed, and the elastic constants are read from the stresses, in the ground state's own method and magnetic order. The moduli are Hill's means for a dense polycrystal at 0 K. They say how a perfect crystal gives at first, and nothing of when it yields or breaks. Our DFT code, VASP or ABINIT gives the forces and stresses, and our own scripts fit the constants to them. Outside our DFT code they also relax the atoms, and they correct VASP's stress for its cutoff."}, "notes": ["Our DFT code strained the relaxed crystal, in PBE."], "values": {"bulk_modulus_in_GPa": 86, "shear_modulus_in_GPa": 49, "Young's_modulus_in_GPa": 124}, "structure": {"cell": {"a": 8.058, "b": 8.465, "c": 6}, "sites": [["Bi", "4g", 0.1787, 0.3247, 0], ["Ga", "4e", 0, 0, 0.2587], ["Ga", "4h", 0.1483, 0.6619, 0.5], ["O", "2d", 0, 0.5, 0.5], ["O", "4g", 0.149, 0.0645, 0], ["O", "4h", 0.1331, 0.0903, 0.5], ["O", "8i", 0.1265, 0.7901, 0.2434]], "relaxed_in": "PBE", "starting_structure": "a measured one from the Crystallography Open Database"}, "notes_on_the_results": {"notes": ["Elastic constants in GPa (atoms relaxed under strains of about 1%, x along a and y in the plane of a and b): C₁₁ = 121, C₁₂ = 61.1, C₁₃ = 47.9, C₂₂ = 136, C₂₃ = 57.2, C₃₃ = 189, C₄₄ = 58.3, C₅₅ = 37.0, C₆₆ = 66.3.", "A polycrystal, by Hill's mean: bulk modulus 85.5 GPa, shear modulus 49.1 GPa, Young's modulus 124 GPa, Poisson's ratio 0.26."]}, "run_times": {"this_calculation": ["Our DFT code, PBE relaxation in a fixed cell for the elastic constants, 7 runs (30 atoms, 54 k-points): from 10 s (2 steps) to 35 s (5 steps) on 16 vCPUs, summing to 2.6 min."]}}